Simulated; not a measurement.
{"formula": "LiGaSi2O6", "space_group": "C2/c", "property": "point defect", "of": {"defect": "Al on Si's site"}, "method": {"name": "HSE06 supercell at one k-point, with the atoms held where r²SCAN left them after a search in PBEsol, and corrected for its size", "program": "VASP 6.6.1, with our DFT code for the band gap and the permittivities, and pydefect 0.10.1 for the correction"}, "notes": ["Charges from +3 to −1 were calculated, in a supercell of 80 atoms whose images lie 9.6 Å apart. There, at one mean-value k-point, away from Γ, VASP relaxed 18 defect structures with PBEsol, and then, with r²SCAN, the best at each charge that the defect held. A relaxation stops, often at its first step in the second functional, once it is predicted to gain under 4 meV more in the first or 8 meV in the second, and that gain is counted. One that runs out of steps may have up to 50 meV left. The size correction (after Kumagai and Oba) uses a static permittivity of 7.3 to 9.6 by axis.", "This Al has no valence electron left to give once the defect's charge is −1, so at +1 the further holes are on the host's atoms. Only the nearest neighbours are listed, so longer bonds may be left out.", "The remaining notes are on the crystal's structure and ground state.", "The gap in r²SCAN is typically 20 to 30% too narrow, by our tests."], "caution": "Some of these results are doubtful; see the notes after them.", "structure": {"cell": {"a": 9.563, "b": 8.594, "c": 5.274, "beta": 110.34}, "sites": [["Li", "4e", 0, 0.243, 0.25], ["Ga", "4e", 0, 0.5987, 0.25], ["Si", "8f", 0.2026, 0.0912, 0.7383], ["O", "8f", 0.114, 0.4159, 0.1444], ["O", "8f", 0.133, 0.2616, 0.6707], ["O", "8f", 0.1432, -0.0034, 0.4537]], "relaxed_in": "r²SCAN", "starting_structure": "a measured one from the Crystallography Open Database"}, "values": {"host_band_gap_eV": 6.51, "stable_charges": null, "transition_levels": [{"charges": "+2/+1", "above_valence_band_eV": null, "below_conduction_band_eV": null}, {"charges": "+1/0", "above_valence_band_eV": null, "below_conduction_band_eV": null}, {"charges": "0/-1", "above_valence_band_eV": 1.45, "below_conduction_band_eV": 5.07}]}, "ground_state": {"method": "r²SCAN", "program": "our DFT code", "energy_above_hull_meV_per_atom": 13, "magnetic_order": "none"}, "notes_on_the_results": {"notes": ["The perfect crystal gains by a distortion that a defect or a carrier set off in another calculation, so it is probably unstable at 0 K, and these numbers are for the undistorted form.", "VASP then ran HSE06 on four of the defect's structures and on the perfect cell, with the atoms held. Those are the states that were stable in r²SCAN or might become so, and the hybrid hasn't tested any other charge. The valence-band top is the perfect cell's highest level, moved by r²SCAN's step from its k-point to the true top, and the gap of 6.5 eV is HSE06's by our DFT code.", "The study in r²SCAN has these doubts. The closed shell at a charge of +1 came out unstable beside a stable open one, from whose structure it wasn't started. So a lower form or spin of it may have been missed, and its energy and levels aren't settled. The hybrid ran only on its structures, so a level beside a charge of +1 isn't settled here either.", "As the Fermi level rises through the gap, the defect's charge seems to go from +2 to +1, then 0, then −1. (+2/+1) isn't settled, and came out 0.39 eV above the valence-band top and 6.13 eV below the conduction-band bottom. (+1/0) isn't settled, and came out 0.61 eV above the valence-band top and 5.90 eV below the conduction-band bottom. (0/−1) lies 1.45 eV above the valence-band top and 5.07 eV below the conduction-band bottom.", "Counting from the valence-band top, the study from r²SCAN's energies, in the same gap, has (+2/0) at 0.43 eV; (0/−1) at 1.55 eV. Not all of that study's levels are settled.", "At a charge of −1, it has 4 O at 1.70 to 1.77 Å, where Si had 4 O at 1.60 to 1.65 Å. At a charge of 0, with one unpaired electron and 80% of the atoms' spin on one O, it has 4 O at 1.71 to 1.79 Å, where Si had 4 O at 1.60 to 1.65 Å. At a charge of +1, it has 5 O at 1.70 to 1.93 Å, where Si had 4 O at 1.60 to 1.65 Å, and lies 0.8 Å off the site, and one O atom has moved 1.5 Å off its site, and two O have formed a bond of 1.52 Å. At a charge of +2, with one unpaired electron and 67% of the atoms' spin on one O, it has 5 O at 1.69 to 2.05 Å, where Si had 4 O at 1.60 to 1.65 Å, and lies 1.1 Å off the site, and one O atom has moved 1.5 Å off its site, and two O have formed a bond of 1.41 Å.", "At a charge of +2, HSE06 leaves a force of 1.8 eV/Å, net of any in the perfect cell, on an atom, so that state might gain up to some tenths of an eV by relaxing.", "HSE06 often makes so wide a gap too narrow, by a few tenths of an eV or, in the widest, by over 2 eV, so levels may lie further from one edge or both than is given, and one just inside the true gap may be missed.", "Another form of this crystal is 1 meV per atom lower, so this one may be unstable to a distortion that this supercell can't hold."], "on_the_method": {"known_error": "Only two deep acceptors' levels were checked, which were 0.06 and 0.13 eV deeper than measured."}}, "run_times": {"this_property": ["Our DFT code, r²SCAN single point (20 atoms, 48 k-points): 9 s on 4 vCPUs (AMD EPYC).", "Our DFT code, HSE06 single point with band energies (20 atoms, 30 k-points, bands at 1 k-point): 46 s on 16 vCPUs (AMD EPYC).", "Our DFT code, r²SCAN single point with band energies (20 atoms, 96 k-points, bands at 4 k-points): 13 s on 4 vCPUs (AMD EPYC).", "Our DFT code, r²SCAN DFPT Γ-point phonons, permittivity and Born charges with their ground state (20 atoms, 48 k-points, further k-points of its own for the field's response): 27 s on 16 vCPUs (AMD EPYC).", "pydefect, finite-size charge corrections, 21 runs: 2 to 3 s each on 4 vCPUs (AMD EPYC), summing to 45 s.", "Its runs, timed or not, include those on the perfect crystal, and the semilocal search for the defect's structures."]}}